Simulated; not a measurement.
{"material": "NiGe on AlGaSb₂(110)", "family": "semiconductors under one contact", "design": {"semiconductor": "AlGaSb2", "face": "(110)", "contact": "NiGe"}, "name": "NiGe on AlGaSb₂(110)", "semiconductor": "AlGaSb2", "semiconductor_face": "(110)", "contact": "NiGe", "contact_structure": "MnP type", "contact_space_group": "Pnma", "spin": "none, so any magnetic order is left out", "terminating_element": null, "segregated_element": null, "method": "Periodic cells of alternating semiconductor and contact, each with two interfaces and its own orientation of the contact, which takes the strain. The learned potential PET-MAD chose each cell's endings and arrangement. Our DFT code then relaxed all but the semiconductor's middle in r²SCAN (PAW, 480 eV). A barrier joins r²SCAN's Fermi level to the bulk's HSE06 band edges through the electrostatic potential in that middle, with spin–orbit coupling in the valence edge. It and the interface energy are means of the cell's two interfaces. The interface energy is against the bulk semiconductor and the strained contact, whose strain energy is the learned potential's, at the chemical potentials given, which are in the middle of any range that is left free, and against the pure element for any added atoms. That with no reservoir has each cell at the potentials that favour it least, of those that the two crystals allow with the difference between the two mixed elements held as given. A relaxation has settled once its forces are under 0.12 eV/Å and the next step promises under 0.03 eV, or once they are under 0.35 eV/Å and two steps have gained under 0.03 eV.", "check_against_measurements": {"summary": "The calculated electron barriers were compared with 84 published values, for cleanly laid metals and a few silicides on 16 semiconductors, and their difference between two semiconductors under one contact was 0.42 eV off (root mean square), or 0.38 eV without two partly finished cases. Diamond, SiC, GaN and ZnO were then set aside, as their barriers had been 0.6 to 1.2 eV off in separate checks of changing the contact, and on the other eleven it was 0.30 eV off, against 0.58 eV for predicting none, with barriers that were 0.16 eV too low on average, and nearly 0.4 eV on ZnS, ZnTe and CdTe. The difference between two contacts on one III–V crystal was worse than predicting none, and so was that between two nitrides or other such compounds on Si or Ge. On Ge, counting a later comparison, six of the seven contacts that were calculated under 0.35 eV measure 0.49 to 0.60. The ordered alloys, InAs, GaSb, AlSb, AlP, BP, BAs, BeTe, CdSe, the polar faces of CdS, compound contacts on any of these but Si and Ge, hole barriers, interface energies and the effect of changing the face are unchecked.", "properties": {"electron barrier": {"bar": "missed, with an error in a change of 0.42 eV, against a bar of 0.40 and 1.50 for predicting no change, once two partly finished cases are counted", "least_change_taken_as_resolved": "0.45 eV"}}, "failed": {"a barrier's change between two contacts on one III–V crystal": "an error in a change of 0.22 eV, against a bar of 0.40 and 0.17 for predicting no change", "a barrier's change between two nitrides or other such compounds on Si or Ge": "an error in a change of 0.36 eV, against a bar of 0.40 and 0.26 for predicting no change"}}, "notes": ["every interface is clean and at 0 K; the search lets the outer 3 to 4 Å of each crystal mix, which for a reactive metal can take up most or all of the contact, as that may be only 11 Å thick", "the search is short and can miss the lowest arrangement, and the barriers have no image lowering or band bending", "the k-mesh is shifted to leave out the zone's centre, so states at a band's very edge aren't sampled; a negative barrier means that the Fermi level lies in the band, and its size is rough", "VASP supplied the band edges' small steps from the k-mesh to the true extrema, and the spin–orbit shift", "the two mixed elements' chemical potentials differ as the energies of formation of AlSb and GaSb do, or as nearly as the contact allows", "AlGaSb₂ is an ordered crystal, which stands for the alloy with equal parts", "a parent compound's calculated gap is 0.2 to 0.4 eV too narrow, so this crystal's is probably narrower than the real alloy's"], "electron_barrier_eV": 0.31, "hole_barrier_eV": 0.54, "hse06_band_gap_eV": 0.85, "interface_energy_J_per_m2": 0.69, "interface_energy_with_no_reservoir_J_per_m2": 0.97, "values_are": "means over the cells", "cells_without_a_result": 0, "barrier_standard_error_eV": 0.1, "barrier_standard_error_is": "from the 0.14 eV by which such a contact's cells usually scatter", "chemical_potentials_against_the_elements_eV": {"Al": -0.3, "Ga": -0.23, "Sb": -0.23, "Ni": -0.26, "Ge": -0.26}, "cells": [{"contact_face": "(001)", "contact_strains_percent": [3.1, -5.3], "area_angstrom2": 53.6, "formula": "Al16Ga12Ge24Ni30Sb26", "electron_barrier_eV": 0.34, "hole_barrier_eV": 0.51, "interface_energy_J_per_m2": 0.63, "k_mesh": [4, 4, 1], "largest_force_eV_per_angstrom": 0.083, "relaxation_settled": true, "thickest_mixed_layer_angstrom": 0.0, "contact_atoms": 54, "contact_atoms_over_3.6_angstrom_from_the_semiconductors": 30, "structure_from_the_learned_potential": {"lattice_angstrom": [[0.0, 6.152, 0.0], [-8.716, 0.0, 0.0], [-2.922, -2.069, 41.705]], "species": ["Ni", "Ni", "Ni", "Ge", "Ge", "Ge", "Ge", "Ge", "Ge", "Ni", "Ni", "Ni", "Ni", "Ni", "Ni", "Al", "Al", "Sb", "Al", "Sb", "Sb", "Sb", "Ga", "Ga", "Al", "Sb", "Al", "Sb", "Sb", "Sb", "Ga", "Ga", "Sb", "Al", "Sb", "Al", "Ga", "Sb", "Ga", "Sb", "Sb", "Al", "Sb", "Al", "Ga", "Sb", "Ga", "Sb", "Sb", "Al", "Sb", "Al", "Ga", "Sb", "Ga", "Sb", "Sb", "Al", "Sb", "Al", "Ga", "Ga", "Sb", "Sb", "Sb", "Sb", "Al", "Al", "Al", "Ni", "Ni", "Ni", "Ni", "Ni", "Ni", "Ge", "Ge", "Ge", "Ge", "Ge", "Ge", "Ni", "Ni", "Ni", "Ni", "Ni", "Ni", "Ge", "Ge", "Ge", "Ge", "Ge", "Ge", "Ni", "Ni", "Ni", "Ni", "Ni", "Ni", "Ge", "Ge", "Ge", "Ge", "Ge", "Ge", "Ni", "Ni", "Ni"], "cartesian_positions_angstrom": [[-4.778, 5.894, -18.77], [-1.932, 1.728, -18.748], [-7.76, 3.813, -18.726], [-4.178, 1.886, -17.868], [-1.29, 3.894, -17.836], [-7.001, 5.909, -17.819], [-4.012, 4.604, -17.032], [-6.809, 2.602, -16.97], [-1.133, 0.677, -16.724], [-3.41, 0.595, -16.093], [-0.287, 2.85, -15.908], [-6.296, 4.722, -15.807], [-7.694, 0.744, -15.768], [-2.034, 4.682, -15.699], [-4.72, 2.806, -15.658], [-5.486, 0.684, -15.012], [-2.391, 2.363, -14.822], [-8.582, 4.976, -14.376], [-6.993, 2.739, -14.361], [-4.033, 4.733, -14.055], [-2.136, 1.624, -12.141], [-6.559, 1.562, -11.958], [-0.018, 6.158, -11.933], [-4.292, 0.105, -11.823], [-2.171, 3.068, -9.878], [-0.008, 4.607, -9.793], [-6.529, 3.107, -9.778], [-4.34, 4.62, -9.756], [-2.174, 1.562, -7.665], [-6.534, 1.536, -7.631], [-0.009, 6.161, -7.616], [-4.342, 6.172, -7.593], [-4.358, 4.62, -5.448], [-6.537, 3.076, -5.448], [0.0, 4.62, -5.448], [-2.179, 3.076, -5.448], [-4.358, 0.0, -3.269], [-6.537, 1.532, -3.269], [0.0, 0.0, -3.269], [-2.179, 1.532, -3.269], [-4.358, 4.62, -1.09], [-6.537, 3.076, -1.09], [0.0, 4.62, -1.09], [-2.179, 3.076, -1.09], [-4.358, 0.0, 1.09], [-6.537, 1.532, 1.09], [0.0, 0.0, 1.09], [-2.179, 1.532, 1.09], [-4.358, 4.62, 3.269], [-6.537, 3.076, 3.269], [0.0, 4.62, 3.269], [-2.179, 3.076, 3.269], [-4.358, 0.0, 5.448], [-6.537, 1.532, 5.448], [0.0, 0.0, 5.448], [-2.179, 1.532, 5.448], [-8.705, 4.587, 7.59], [-2.188, 3.089, 7.602], [-4.384, 4.584, 7.613], [-6.536, 3.027, 7.675], [-8.664, 0.087, 9.642], [-4.388, 6.131, 9.754], [-2.218, 1.538, 9.778], [-6.505, 1.597, 9.957], [-8.41, 4.712, 11.873], [-4.239, 4.955, 12.198], [-2.642, 2.711, 12.183], [-6.761, 2.341, 12.636], [-1.132, 0.662, 12.845], [-0.371, 2.789, 13.479], [-6.411, 4.657, 13.515], [-3.342, 0.722, 13.592], [-1.954, 4.698, 13.622], [-4.656, 2.827, 13.716], [-7.772, 0.586, 13.93], [-5.498, 0.653, 14.542], [-2.466, 2.584, 14.798], [-8.389, 4.596, 14.851], [-2.66, 5.889, 15.645], [-5.66, 3.861, 15.649], [-8.556, 1.882, 15.694], [-3.418, 3.791, 16.554], [-6.308, 1.703, 16.561], [-0.434, 5.884, 16.593], [-7.748, 3.753, 17.005], [-4.81, 5.849, 16.77], [-1.918, 1.741, 16.962], [-1.331, 3.963, 17.744], [-7.046, 5.936, 17.754], [-4.213, 1.835, 17.707], [-1.046, 0.513, 18.784], [-6.888, 2.529, 18.784], [-4.01, 4.671, 18.726], [-3.309, 0.685, 19.571], [-0.468, 2.709, 19.544], [-6.264, 4.709, 19.581], [-1.911, 4.772, 19.972], [-7.688, 0.648, 20.007], [-4.797, 2.688, 19.915], [-8.352, 4.609, 20.749], [-5.396, 0.483, 20.726], [-2.56, 2.621, 20.812], [-2.769, 5.965, 21.809], [-8.598, 1.906, 21.779], [-5.582, 3.868, 21.791], [-0.471, 5.836, 22.578], [-6.303, 1.688, 22.515], [-3.346, 3.818, 22.75]]}, "structure_relaxed_in_r2scan": {"lattice_angstrom": [[0.0, 6.152, 0.0], [-8.716, 0.0, 0.0], [-2.95, -2.071, 41.718]], "species": ["Ni", "Ni", "Ni", "Ge", "Ge", "Ge", "Ge", "Ge", "Ge", "Ni", "Ni", "Ni", "Ni", "Ni", "Ni", "Al", "Al", "Sb", "Al", "Sb", "Sb", "Sb", "Ga", "Ga", "Al", "Sb", "Al", "Sb", "Sb", "Sb", "Ga", "Ga", "Sb", "Al", "Sb", "Al", "Ga", "Sb", "Ga", "Sb", "Sb", "Al", "Sb", "Al", "Ga", "Sb", "Ga", "Sb", "Sb", "Al", "Sb", "Al", "Ga", "Sb", "Ga", "Sb", "Sb", "Al", "Sb", "Al", "Ga", "Ga", "Sb", "Sb", "Sb", "Sb", "Al", "Al", "Al", "Ni", "Ni", "Ni", "Ni", "Ni", "Ni", "Ge", "Ge", "Ge", "Ge", "Ge", "Ge", "Ni", "Ni", "Ni", "Ni", "Ni", "Ni", "Ge", "Ge", "Ge", "Ge", "Ge", "Ge", "Ni", "Ni", "Ni", "Ni", "Ni", "Ni", "Ge", "Ge", "Ge", "Ge", "Ge", "Ge", "Ni", "Ni", "Ni"], "cartesian_positions_angstrom": [[-4.712, 5.905, -18.742], [-1.901, 1.72, -18.792], [-7.752, 3.817, -18.725], [-4.147, 1.893, -17.853], [-1.29, 3.883, -17.848], [-6.936, 5.904, -17.821], [-3.982, 4.564, -17.036], [-6.805, 2.589, -16.987], [-1.137, 0.748, -16.718], [-3.384, 0.57, -16.079], [-0.254, 2.9, -15.86], [-6.378, 4.664, -15.749], [-7.708, 0.744, -15.804], [-2.02, 4.674, -15.695], [-4.713, 2.795, -15.65], [-5.493, 0.645, -15.127], [-2.386, 2.368, -14.825], [-8.595, 5.004, -14.384], [-6.982, 2.685, -14.354], [-4.038, 4.73, -14.087], [-2.16, 1.609, -12.157], [-6.59, 1.579, -11.928], [-0.027, 6.158, -11.943], [-4.334, 0.112, -11.84], [-2.185, 3.063, -9.889], [-0.025, 4.618, -9.794], [-6.548, 3.113, -9.758], [-4.355, 4.629, -9.767], [-2.181, 1.555, -7.659], [-6.54, 1.524, -7.614], [-0.019, 6.159, -7.622], [-4.345, 6.167, -7.601], [-4.358, 4.62, -5.448], [-6.537, 3.076, -5.448], [0.0, 4.62, -5.448], [-2.179, 3.076, -5.448], [-4.358, 0.0, -3.269], [-6.537, 1.532, -3.269], [0.0, 0.0, -3.269], [-2.179, 1.532, -3.269], [-4.358, 4.62, -1.09], [-6.537, 3.076, -1.09], [0.0, 4.62, -1.09], [-2.179, 3.076, -1.09], [-4.358, 0.0, 1.09], [-6.537, 1.532, 1.09], [0.0, 0.0, 1.09], [-2.179, 1.532, 1.09], [-4.358, 4.62, 3.269], [-6.537, 3.076, 3.269], [0.0, 4.62, 3.269], [-2.179, 3.076, 3.269], [-4.358, 0.0, 5.448], [-6.537, 1.532, 5.448], [0.0, 0.0, 5.448], [-2.179, 1.532, 5.448], [-8.718, 4.606, 7.601], [-2.206, 3.11, 7.59], [-4.401, 4.607, 7.613], [-6.55, 3.034, 7.686], [-8.7, 0.102, 9.664], [-4.401, 6.139, 9.766], [-2.243, 1.558, 9.741], [-6.529, 1.598, 9.972], [-8.436, 4.686, 11.896], [-4.265, 4.995, 12.204], [-2.614, 2.65, 12.164], [-6.766, 2.338, 12.642], [-1.104, 0.617, 12.994], [-0.369, 2.786, 13.492], [-6.418, 4.641, 13.502], [-3.334, 0.733, 13.615], [-2.044, 4.635, 13.526], [-4.617, 2.879, 13.626], [-7.73, 0.592, 13.998], [-5.468, 0.719, 14.516], [-2.487, 2.59, 14.814], [-8.364, 4.575, 14.855], [-2.6, 5.872, 15.631], [-5.646, 3.83, 15.638], [-8.581, 1.921, 15.72], [-3.408, 3.801, 16.569], [-6.327, 1.67, 16.557], [-0.376, 5.902, 16.572], [-7.736, 3.748, 17.047], [-4.76, 5.86, 16.733], [-1.937, 1.73, 17.01], [-1.323, 3.992, 17.737], [-7.013, 5.927, 17.781], [-4.246, 1.859, 17.688], [-0.987, 0.496, 18.78], [-6.888, 2.482, 18.801], [-4.004, 4.694, 18.734], [-3.266, 0.732, 19.529], [-0.491, 2.715, 19.536], [-6.265, 4.687, 19.594], [-1.891, 4.805, 19.987], [-7.686, 0.646, 20.08], [-4.799, 2.68, 19.891], [-8.325, 4.571, 20.766], [-5.362, 0.457, 20.694], [-2.572, 2.658, 20.832], [-2.778, 5.992, 21.801], [-8.622, 1.944, 21.8], [-5.551, 3.832, 21.798], [-0.466, 5.833, 22.547], [-6.325, 1.65, 22.484], [-3.321, 3.836, 22.797]]}}, {"contact_face": "(100)", "contact_strains_percent": [6.0, -5.2], "area_angstrom2": 80.4, "formula": "Al23Ga19Ge40Ni48Sb40", "electron_barrier_eV": 0.27, "hole_barrier_eV": 0.58, "interface_energy_J_per_m2": 0.76, "rough_electron_barriers_at_the_semiconductors_upper_and_lower_faces_from_the_field_in_its_middle_eV": [0.16, 0.38], "k_mesh": [4, 2, 1], "largest_force_eV_per_angstrom": 0.058, "relaxation_settled": true, "thickest_mixed_layer_angstrom": 0.0, "contact_atoms": 88, "contact_atoms_over_3.6_angstrom_from_the_semiconductors": 59, "structure_from_the_learned_potential": {"lattice_angstrom": [[0.0, 6.152, 0.0], [-13.075, 0.0, 0.0], [-2.444, 2.997, 42.777]], "species": ["Ni", "Ni", "Ni", "Ni", "Ni", "Ni", "Ni", "Ni", "Ge", "Ge", "Ge", "Ge", "Ge", "Ge", "Ge", "Ge", "Ni", "Ni", "Ni", "Ni", "Ni", "Ni", "Ni", "Ni", "Ga", "Al", "Al", "Al", "Al", "Sb", "Sb", "Sb", "Sb", "Ga", "Sb", "Sb", "Ga", "Ga", "Al", "Sb", "Al", "Al", "Sb", "Sb", "Sb", "Sb", "Ga", "Sb", "Ga", "Ga", "Sb", "Al", "Sb", "Al", "Sb", "Al", "Ga", "Sb", "Ga", "Sb", "Ga", "Sb", "Sb", "Al", "Sb", "Al", "Sb", "Al", "Ga", "Sb", "Ga", "Sb", "Ga", "Sb", "Sb", "Al", "Sb", "Al", "Sb", "Al", "Ga", "Sb", "Ga", "Sb", "Ga", "Sb", "Sb", "Sb", "Al", "Al", "Sb", "Al", "Ga", "Ga", "Ga", "Sb", "Sb", "Sb", "Sb", "Sb", "Sb", "Sb", "Al", "Al", "Al", "Al", "Ni", "Ni", "Ni", "Ni", "Ni", "Ni", "Ni", "Ni", "Ge", "Ge", "Ge", "Ge", "Ge", "Ge", "Ge", "Ge", "Ni", "Ni", "Ni", "Ni", "Ni", "Ni", "Ni", "Ni", "Ge", "Ge", "Ge", "Ge", "Ge", "Ge", "Ge", "Ge", "Ni", "Ni", "Ni", "Ni", "Ni", "Ni", "Ni", "Ni", "Ge", "Ge", "Ge", "Ge", "Ge", "Ge", "Ge", "Ge", "Ni", "Ni", "Ni", "Ni", "Ni", "Ni", "Ni", "Ni", "Ge", "Ge", "Ge", "Ge", "Ge", "Ge", "Ge", "Ge"], "cartesian_positions_angstrom": [[-11.161, 2.683, -18.666], [-1.377, 2.627, -18.604], [-12.834, 0.18, -18.594], [-4.661, 2.654, -18.405], [-7.852, 2.604, -18.408], [-9.429, 0.171, -18.47], [-3.008, 0.188, -18.438], [-6.292, 0.181, -18.292], [-12.817, 4.068, -17.675], [-9.556, 4.038, -17.54], [-2.932, 4.032, -17.463], [-6.293, 3.998, -17.243], [-11.186, 1.02, -17.03], [-1.309, 0.971, -16.896], [-4.561, 1.028, -16.691], [-7.96, 0.935, -16.651], [-11.253, 3.251, -16.086], [-12.663, 5.658, -15.993], [-1.217, 3.342, -15.962], [-9.771, 5.684, -15.867], [-4.484, 3.243, -15.788], [-8.164, 3.159, -15.8], [-2.9, 5.719, -15.819], [-6.167, 5.787, -15.689], [-12.805, 1.77, -14.868], [-6.311, 2.016, -14.698], [-9.868, 1.78, -14.724], [-2.722, 1.923, -14.699], [-1.209, 5.075, -14.27], [-8.01, 4.973, -14.138], [-11.291, 4.689, -14.076], [-4.448, 4.917, -14.005], [-10.884, 1.419, -12.142], [-0.191, 6.044, -12.108], [-2.262, 1.647, -12.016], [-6.512, 1.68, -11.981], [-8.601, 0.044, -11.792], [-4.396, 0.127, -11.682], [-10.907, 3.044, -9.952], [-13.049, 4.63, -9.848], [-2.164, 3.141, -9.815], [-6.518, 3.121, -9.758], [-8.722, 4.57, -9.739], [-4.352, 4.629, -9.662], [-10.906, 1.578, -7.688], [-2.146, 1.557, -7.654], [-13.049, 6.146, -7.637], [-6.552, 1.529, -7.626], [-8.754, 6.168, -7.601], [-4.34, 0.062, -7.551], [-8.716, 4.62, -5.448], [-10.896, 3.076, -5.448], [-4.358, 4.62, -5.448], [-6.537, 3.076, -5.448], [0.0, 4.62, -5.448], [-2.179, 3.076, -5.448], [-8.716, 0.0, -3.269], [-10.896, 1.532, -3.269], [-4.358, 0.0, -3.269], [-6.537, 1.532, -3.269], [0.0, 0.0, -3.269], [-2.179, 1.532, -3.269], [-8.716, 4.62, -1.09], [-10.896, 3.076, -1.09], [-4.358, 4.62, -1.09], [-6.537, 3.076, -1.09], [0.0, 4.62, -1.09], [-2.179, 3.076, -1.09], [-8.716, 0.0, 1.09], [-10.896, 1.532, 1.09], [-4.358, 0.0, 1.09], [-6.537, 1.532, 1.09], [0.0, 0.0, 1.09], [-2.179, 1.532, 1.09], [-8.716, 4.62, 3.269], [-10.896, 3.076, 3.269], [-4.358, 4.62, 3.269], [-6.537, 3.076, 3.269], [0.0, 4.62, 3.269], [-2.179, 3.076, 3.269], [-8.716, 0.0, 5.448], [-10.896, 1.532, 5.448], [-4.358, 0.0, 5.448], [-6.537, 1.532, 5.448], [0.0, 0.0, 5.448], [-2.179, 1.532, 5.448], [-8.72, 4.575, 7.526], [-4.341, 4.564, 7.602], [-6.54, 3.091, 7.603], [-10.904, 3.093, 7.605], [-0.025, 4.573, 7.612], [-2.18, 2.996, 7.731], [-8.715, 0.077, 9.529], [-4.507, 6.164, 9.684], [-12.929, 0.025, 9.697], [-10.819, 1.646, 9.83], [-6.605, 1.641, 9.827], [-2.19, 1.428, 10.007], [-8.71, 4.848, 11.834], [-2.164, 4.585, 11.901], [-5.322, 4.884, 11.944], [-12.083, 4.879, 11.938], [-6.922, 1.904, 12.545], [-10.502, 1.91, 12.548], [-0.738, 1.635, 12.632], [-3.589, 1.656, 12.636], [-10.341, 5.718, 13.583], [-7.078, 5.715, 13.579], [-8.709, 3.183, 13.617], [-12.257, 3.125, 13.692], [-5.171, 3.123, 13.688], [-3.615, 5.588, 13.738], [-0.711, 5.58, 13.745], [-2.153, 3.149, 13.913], [-5.362, 0.887, 14.592], [-12.049, 0.891, 14.603], [-8.709, 0.967, 14.525], [-2.162, 0.92, 14.868], [-10.411, 3.942, 15.156], [-7.009, 3.938, 15.155], [-3.78, 3.974, 15.435], [-0.55, 3.975, 15.454], [-10.374, 0.111, 16.178], [-7.038, 0.108, 16.168], [-0.457, 0.093, 16.361], [-3.874, 0.094, 16.351], [-8.714, 2.596, 16.217], [-11.946, 2.545, 16.329], [-5.455, 2.545, 16.316], [-2.172, 2.593, 16.496], [-8.706, 4.864, 17.195], [-11.893, 4.847, 17.384], [-2.172, 4.908, 17.477], [-5.513, 4.844, 17.364], [-7.122, 1.758, 17.839], [-10.284, 1.757, 17.856], [-0.475, 1.788, 17.99], [-3.867, 1.785, 17.985], [-7.182, 5.633, 18.907], [-10.214, 5.632, 18.921], [-0.467, 5.664, 18.984], [-3.883, 5.66, 18.98], [-8.694, 3.223, 18.902], [-11.856, 3.162, 18.995], [-2.175, 3.135, 19.037], [-5.558, 3.168, 18.983], [-8.69, 0.953, 19.984], [-11.864, 0.868, 20.02], [-2.176, 0.843, 20.048], [-5.551, 0.879, 20.012], [-7.144, 4.015, 20.591], [-10.248, 3.989, 20.593], [-0.464, 3.924, 20.561], [-3.891, 3.922, 20.564], [-7.162, 0.135, 21.67], [-10.223, 0.112, 21.644], [-0.458, 0.066, 21.569], [-3.899, 0.066, 21.572], [-8.668, 2.546, 21.684], [-11.842, 2.567, 21.637], [-2.177, 2.599, 21.6], [-5.595, 2.562, 21.647], [-8.693, 4.806, 22.778], [-11.879, 4.854, 22.669], [-2.185, 4.873, 22.571], [-5.528, 4.851, 22.69], [-7.125, 1.776, 23.369], [-10.258, 1.746, 23.311], [-0.482, 1.834, 23.137], [-3.874, 1.802, 23.14]]}, "structure_relaxed_in_r2scan": {"lattice_angstrom": [[0.0, 6.152, 0.0], [-13.075, 0.0, 0.0], [-2.452, 2.966, 42.836]], "species": ["Ni", "Ni", "Ni", "Ni", "Ni", "Ni", "Ni", "Ni", "Ge", "Ge", "Ge", "Ge", "Ge", "Ge", "Ge", "Ge", "Ni", "Ni", "Ni", "Ni", "Ni", "Ni", "Ni", "Ni", "Ga", "Al", "Al", "Al", "Al", "Sb", "Sb", "Sb", "Sb", "Ga", "Sb", "Sb", "Ga", "Ga", "Al", "Sb", "Al", "Al", "Sb", "Sb", "Sb", "Sb", "Ga", "Sb", "Ga", "Ga", "Sb", "Al", "Sb", "Al", "Sb", "Al", "Ga", "Sb", "Ga", "Sb", "Ga", "Sb", "Sb", "Al", "Sb", "Al", "Sb", "Al", "Ga", "Sb", "Ga", "Sb", "Ga", "Sb", "Sb", "Al", "Sb", "Al", "Sb", "Al", "Ga", "Sb", "Ga", "Sb", "Ga", "Sb", "Sb", "Sb", "Al", "Al", "Sb", "Al", "Ga", "Ga", "Ga", "Sb", "Sb", "Sb", "Sb", "Sb", "Sb", "Sb", "Al", "Al", "Al", "Al", "Ni", "Ni", "Ni", "Ni", "Ni", "Ni", "Ni", "Ni", "Ge", "Ge", "Ge", "Ge", "Ge", "Ge", "Ge", "Ge", "Ni", "Ni", "Ni", "Ni", "Ni", "Ni", "Ni", "Ni", "Ge", "Ge", "Ge", "Ge", "Ge", "Ge", "Ge", "Ge", "Ni", "Ni", "Ni", "Ni", "Ni", "Ni", "Ni", "Ni", "Ge", "Ge", "Ge", "Ge", "Ge", "Ge", "Ge", "Ge", "Ni", "Ni", "Ni", "Ni", "Ni", "Ni", "Ni", "Ni", "Ge", "Ge", "Ge", "Ge", "Ge", "Ge", "Ge", "Ge"], "cartesian_positions_angstrom": [[-11.168, 2.696, -18.668], [-1.368, 2.674, -18.621], [-12.827, 0.226, -18.618], [-4.648, 2.646, -18.388], [-7.85, 2.614, -18.399], [-9.43, 0.21, -18.496], [-3.014, 0.228, -18.466], [-6.262, 0.219, -18.298], [-12.811, 4.107, -17.668], [-9.541, 4.072, -17.581], [-2.94, 4.083, -17.49], [-6.282, 4.027, -17.242], [-11.194, 1.021, -17.027], [-1.31, 1.031, -16.92], [-4.525, 1.015, -16.662], [-7.95, 0.94, -16.654], [-11.204, 3.28, -16.128], [-12.744, 5.712, -15.981], [-1.253, 3.37, -15.987], [-9.748, 5.708, -15.885], [-4.463, 3.249, -15.8], [-8.192, 3.158, -15.815], [-2.795, 5.75, -15.82], [-6.174, 5.834, -15.667], [-12.81, 1.881, -14.859], [-6.304, 2.053, -14.721], [-9.892, 1.792, -14.744], [-2.704, 1.942, -14.714], [-1.199, 4.966, -14.219], [-8.01, 4.952, -14.151], [-11.269, 4.723, -14.136], [-4.399, 4.958, -14.052], [-10.93, 1.364, -12.171], [-0.263, 5.945, -12.053], [-2.282, 1.618, -12.02], [-6.508, 1.648, -11.991], [-8.615, 0.035, -11.794], [-4.406, 0.099, -11.67], [-10.912, 3.015, -9.971], [-13.058, 4.608, -9.785], [-2.176, 3.112, -9.805], [-6.524, 3.092, -9.762], [-8.726, 4.555, -9.749], [-4.361, 4.608, -9.657], [-10.901, 1.562, -7.686], [-2.159, 1.533, -7.641], [-13.05, 6.151, -7.62], [-6.557, 1.512, -7.617], [-8.754, 6.15, -7.615], [-4.352, 0.046, -7.561], [-8.716, 4.62, -5.448], [-10.896, 3.076, -5.448], [-4.358, 4.62, -5.448], [-6.537, 3.076, -5.448], [0.0, 4.62, -5.448], [-2.179, 3.076, -5.448], [-8.716, 0.0, -3.269], [-10.896, 1.532, -3.269], [-4.358, 0.0, -3.269], [-6.537, 1.532, -3.269], [0.0, 0.0, -3.269], [-2.179, 1.532, -3.269], [-8.716, 4.62, -1.09], [-10.896, 3.076, -1.09], [-4.358, 4.62, -1.09], [-6.537, 3.076, -1.09], [0.0, 4.62, -1.09], [-2.179, 3.076, -1.09], [-8.716, 0.0, 1.09], [-10.896, 1.532, 1.09], [-4.358, 0.0, 1.09], [-6.537, 1.532, 1.09], [0.0, 0.0, 1.09], [-2.179, 1.532, 1.09], [-8.716, 4.62, 3.269], [-10.896, 3.076, 3.269], [-4.358, 4.62, 3.269], [-6.537, 3.076, 3.269], [0.0, 4.62, 3.269], [-2.179, 3.076, 3.269], [-8.716, 0.0, 5.448], [-10.896, 1.532, 5.448], [-4.358, 0.0, 5.448], [-6.537, 1.532, 5.448], [0.0, 0.0, 5.448], [-2.179, 1.532, 5.448], [-8.716, 4.57, 7.518], [-4.342, 4.557, 7.588], [-6.54, 3.079, 7.61], [-10.892, 3.08, 7.612], [-0.014, 4.561, 7.592], [-2.177, 2.978, 7.753], [-8.713, 0.054, 9.522], [-4.532, 6.14, 9.676], [-12.895, -0.009, 9.682], [-10.802, 1.618, 9.827], [-6.621, 1.616, 9.825], [-2.178, 1.359, 10.023], [-8.715, 4.878, 11.861], [-2.168, 4.561, 11.923], [-5.317, 4.848, 11.933], [-12.089, 4.841, 11.926], [-6.91, 1.95, 12.554], [-10.513, 1.958, 12.557], [-0.768, 1.667, 12.623], [-3.568, 1.68, 12.626], [-10.379, 5.77, 13.544], [-7.043, 5.765, 13.539], [-8.707, 3.18, 13.6], [-12.303, 3.116, 13.692], [-5.125, 3.115, 13.69], [-3.619, 5.608, 13.712], [-0.71, 5.602, 13.716], [-2.157, 3.155, 13.937], [-5.354, 0.885, 14.579], [-12.059, 0.893, 14.59], [-8.71, 0.956, 14.476], [-2.165, 0.912, 14.862], [-10.41, 3.958, 15.118], [-7.009, 3.956, 15.119], [-3.775, 4.001, 15.443], [-0.556, 4.004, 15.456], [-10.359, 0.122, 16.166], [-7.057, 0.12, 16.155], [-0.463, 0.115, 16.36], [-3.87, 0.114, 16.352], [-8.713, 2.578, 16.176], [-11.955, 2.559, 16.306], [-5.452, 2.554, 16.29], [-2.166, 2.593, 16.48], [-8.707, 4.86, 17.184], [-11.887, 4.87, 17.38], [-2.17, 4.944, 17.499], [-5.522, 4.868, 17.358], [-7.128, 1.783, 17.822], [-10.281, 1.782, 17.837], [-0.463, 1.818, 18.005], [-3.876, 1.817, 17.994], [-7.192, 5.636, 18.914], [-10.207, 5.636, 18.928], [-0.452, 5.666, 19.013], [-3.896, 5.666, 19.003], [-8.697, 3.237, 18.921], [-11.828, 3.182, 18.998], [-2.176, 3.15, 19.03], [-5.584, 3.189, 18.986], [-8.693, 0.959, 19.986], [-11.858, 0.87, 20.036], [-2.177, 0.83, 20.067], [-5.557, 0.884, 20.023], [-7.15, 4.021, 20.613], [-10.242, 3.997, 20.619], [-0.452, 3.909, 20.575], [-3.902, 3.913, 20.573], [-7.168, 0.147, 21.68], [-10.216, 0.133, 21.66], [-0.442, 0.075, 21.615], [-3.92, 0.08, 21.607], [-8.67, 2.546, 21.699], [-11.822, 2.57, 21.664], [-2.184, 2.605, 21.606], [-5.609, 2.571, 21.669], [-8.694, 4.829, 22.828], [-11.873, 4.877, 22.707], [-2.189, 4.899, 22.593], [-5.535, 4.873, 22.727], [-7.134, 1.77, 23.405], [-10.24, 1.758, 23.357], [-0.488, 1.855, 23.161], [-3.876, 1.827, 23.169]]}}], "notes_on_the_results": {"notes": ["the search could add or remove atoms at the chemical potentials given, as if from a reservoir, and the interface energy includes what that gained; had the two crystals been their only source, with pure elements left over or the alloy's proportions shifted, the same cells would give 0.97 J/m², or less if those elements reacted in turn"]}, "run_times": ["structure search with the learned potential PET-MAD, 3 runs (108 to 175 atoms): 844 to 1,142 s each on 16 vCPUs (AMD EPYC).", "r²SCAN relaxation in our DFT code, 2 runs (108 to 170 atoms): 101 to 236 s each on 16 vCPUs (AMD EPYC).", "r²SCAN single point in our DFT code (108 atoms): 625 s on 16 vCPUs (AMD EPYC).", "r²SCAN single point in our DFT code (170 atoms): 163 s on 60 vCPUs (AMD EPYC)."]}